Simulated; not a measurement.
{"property": "capture of carriers at a defect's level", "host": "diamond", "formula": "C", "space_group": "Fd-3m", "defect": "Mo on a site of C", "symbol": "Mo_C", "level": "(0/-1)", "series": ["Capture at the levels of Mo_C in diamond", "Capture at the (0/-1) level of Mo_C in diamond, alone and with a neighbouring defect", "Capture at the (0/-1) level of defects on a site of C in diamond", "Capture at the (0/-1) level of Mo on a group-IV site, in several hosts"], "method": "Every value is calculated by DFT, and not measured, in our plane-wave PAW DFT code. Each is under its method's name: the screened hybrid HSE06; DD-r²SCAN, which is r²SCAN with a share of 1/ε∞ = 0.173 of unscreened exact exchange; the middle-range hybrid HISS; or plain r²SCAN, whose gap is too narrow. The cell has 216 sites, on r²SCAN's lattice, with a shifted 2×2×2 k-mesh and smooth cutoffs centred on 390 eV (HSE06 and HISS) and 450 eV (DD-r²SCAN and r²SCAN). Each charge's start came from a search of many sites, shapes and spins in r²SCAN and HSE06. HSE06 relaxed those starts. To find two states that a downhill path joins, one charge's structure is then given the other charge and relaxed. Each method relaxed both states at those spins, and followed each along the line through the minima, with closed shells kept unpolarised. Lower electronic states were searched for at both minima's structures, and not at the other points. The points take a looser SCF tolerance than the default, which moved a test's energy by under 0.2 meV. Where the carrier leaves its orbital on the defect, the difference of the two curves is extended as a straight line. Levels have Kumagai and Oba's correction (Phys. Rev. B 89, 195205), and count from that method's own band edges. Cross-sections follow Alkauskas, Yan and Van de Walle (Phys. Rev. B 90, 075202), on each method's anharmonic curves. All take HSE06's electron–phonon coupling with the bands within 26 meV of the edge, uncorrected for the cell's charge, and a point charge's Sommerfeld factor at HSE06's harmonic mean mass. That analysis is by our own code. There is no spin–orbit coupling, dispersion term, vibrational entropy or narrowing of the gap by vibrations.", "lab_check": {"result": "This kind missed most of the marks that were set before it was compared with measurements. Only its levels passed. The figures are HSE06's, mostly for Si, Ge and GaN, and no gate oxide or silicon nitride was checked.", "levels": "Passed in HSE06 and DD-r²SCAN, and missed in the other two. 55 of 57 were found, and missed by 0.13 eV on average (10% of the gap), and by up to 0.67. DD-r²SCAN's missed by 0.13, HISS's by 0.18 and r²SCAN's by 0.28. Differences within a host missed by 0.14 eV, which is 90% of their mean size, though those over 0.2 eV had the right sign in 93% of pairs. The only three in oxides (Ga₂O₃ and ZnO) were all about 0.4 eV too shallow (34 to 71% of their depth). HSE06's gaps of GaN and AlN are 8% too narrow, and the other hybrids' 5 to 16% too wide. Oxides' gaps may be further off.", "relaxation_energies": "Missed. 20 were too large by 0.17 eV on average (53% of the measured mean), as an offset and not a factor, and the other hybrids' were larger still. In GaN about 0.07 eV of that comes from how the measured ones are defined. Changes within a host were good to 28%, and those over 0.1 eV had the right sign in 96% of pairs. Ten phonon energies were 37% too low, largely as they leave out the ions beyond the cell.", "light": "Missed. All 16 energies were too low, by 0.45 eV on average (17%; DD-r²SCAN's missed by 12% and HISS's by 11%) and by up to 1.3 in ZnO, though changes over 0.2 eV within a host all had the right sign. Ten widths in GaN were within 11% on average, but their order was unreliable.", "cross_sections": "Missed badly. 30 of 44 got a value. The 16 that release under three times their relaxation energy were off by a median factor of 10, and by up to 10⁵. The other 14 were off by a median factor of about 6,000, and by up to 10¹⁰ or more, nearly all too low, as were all 7 at attractive centres.", "barriers": "Missed. The cross-sections' own had a value for only 11, which missed by 0.02 eV on average, or as much as their size. Of the 16 classical barriers on the curves, 8 were under 0.1 eV, and the rest were 0.12 to 2.3 eV. So a high barrier or a small cross-section here doesn't show that the real capture is slow."}, "known_error": "A random sample, of 69 levels of 25 defects, was repeated in HSE06 in a cell about twice as large, at one k-point. In gaps over 2 eV the levels moved by 0.3% of the gap on average, the relaxation energies by 1.5% of their mean and the barriers by 5% of theirs. In narrower gaps those were 1.3%, 7% and 27%, the last mostly in a few cases. Cross-sections typically moved under twofold, but at worst by over 10⁵ (in Ge). By the later, fuller set of those repeats, about one in nine distances between the minima, and one in seven Huang–Rhys factors, moved by 10% or more. Searching 26 crossings in all coordinates changed their barriers by about 20% of their mean, and lowered 5 by over 0.1 eV. In a small cell, VASP's HSE06 repeated 172 sums of the two relaxation energies to 0.3% of their mean in the wider gaps, and to 0.5% in the narrower. In one more it ended in another electronic state, and was 55% higher. A barrier that rests on an extended curve is rough. Searching 47 defects again, with three times the random moves, found a state that was over 0.1 eV lower at 5 of their 154 stable charges (3%), all in oxides.", "definitions": "Q is the mass-weighted distance along the straight line from the higher charge's minimum (x = 0) to the lower's (x = 1). A charge's relaxation energy is its energy at the other's structure above its own minimum. Its phonon energy is from the cell's curvature along Q about that minimum, and its Huang–Rhys factor counts the phonons in its relaxation. A barrier on the curves is the least classical energy at which the two states meet, with the carrier at its band's edge. Tunnelling or a crossing off the line can make a real activation energy far lower, and a repulsive centre's field adds to it. Marcus's is (released − λ)²/4λ, for the mean relaxation energy λ, where the two are within twofold. A capture is inverted if it releases more than the final charge's relaxation energy. Light's energies are vertical ones, between the level and that band's edge. They're given where they lie in the gap and both charges keep the carrier on the defect, and don't show that it glows. A width is at half height, for a Gaussian. It takes one vibration along the line for all those in the cell, and so is narrower than they would give wherever soft and stiff ones both take part. A cross-section is for direct capture by many phonons alone, into one final structure, and is the coefficient over √(3kT/m), with the density-of-states mass. It leaves out capture through excited or hydrogen-like states, other vibrations, Auger capture and light, so a real one can be far larger. The carrier is taken to be in its band, though many oxides trap holes by themselves. A host's atom between the sites, with an empty site beside it, has sometimes just swung aside by about 1 Å, with its bonds whole. A small v is a vacancy.", "band_gap_eV": {"HSE06": 5.29, "DD-r²SCAN": 5.59, "HISS": 6.02, "r²SCAN": 4.36}, "level_above_valence_band_eV": {"HSE06": 4.04, "DD-r²SCAN": 4.27, "HISS": 4.55, "r²SCAN": 3.54}, "distance_between_the_minima_u½Å": {"HSE06": 0.18, "DD-r²SCAN": 0.18, "HISS": 0.18, "r²SCAN": 0.18}, "longest_move_of_an_atom_Å": {"HSE06": 0.01, "DD-r²SCAN": 0.01, "HISS": 0.01, "r²SCAN": 0.01}, "states": [{"charge": 0, "net_spin_μB": 2, "structure_in_HSE06": "One Mo lies on a 4-fold site of C, with 12 C at 1.86 to 2.59 Å. Only an atom's twelve nearest neighbours are counted, and others may be as near as the last.", "relaxation_energy_eV": {"HSE06": 0.03, "DD-r²SCAN": 0.03, "HISS": 0.03, "r²SCAN": 0.03}, "phonon_energy_meV": {"HSE06": 83, "DD-r²SCAN": 85, "HISS": 84, "r²SCAN": 84}, "Huang_Rhys_factor": {"HSE06": 0.33, "DD-r²SCAN": 0.33, "HISS": 0.32, "r²SCAN": 0.34}}, {"charge": -1, "net_spin_μB": 1, "structure_in_HSE06": "One Mo lies on a 4-fold site of C, with 12 C at 1.86 to 2.59 Å. Only an atom's twelve nearest neighbours are counted, and others may be as near as the last.", "relaxation_energy_eV": {"HSE06": 0.03, "DD-r²SCAN": 0.03, "HISS": 0.03, "r²SCAN": 0.03}, "phonon_energy_meV": {"HSE06": 83, "DD-r²SCAN": 85, "HISS": 85, "r²SCAN": 84}, "Huang_Rhys_factor": {"HSE06": 0.33, "DD-r²SCAN": 0.33, "HISS": 0.32, "r²SCAN": 0.33}}], "electron_capture": {"reaction": "Mo_C(0) + e⁻ → Mo_C(-1)", "centre": "neutral", "energy_released_eV": {"HSE06": 1.26, "DD-r²SCAN": 1.32, "HISS": 1.47, "r²SCAN": 0.82}, "barrier_rests_on_an_extended_curve_in": "HSE06, DD-r²SCAN, HISS and r²SCAN", "barrier_on_the_curves_eV": {"HSE06": "over 2.5", "DD-r²SCAN": "over 2.5", "HISS": "over 2.5", "r²SCAN": "over 2.5"}, "Marcus's_barrier_eV": {"HSE06": "over 2.5", "DD-r²SCAN": "over 2.5", "HISS": "over 2.5", "r²SCAN": "over 2.5"}, "emitted_light_eV": {"HSE06": 1.23, "DD-r²SCAN": 1.29, "HISS": 1.45, "r²SCAN": 0.79}, "its_width_at_0_K_eV": {"HSE06": 0.11, "DD-r²SCAN": 0.12, "HISS": 0.11, "r²SCAN": 0.11}, "absorbed_light_that_frees_the_carrier_eV": {"HSE06": 1.29, "DD-r²SCAN": 1.35, "HISS": 1.5, "r²SCAN": 0.85}, "doubts_on_the_cross_section": "In HSE06 the capture releases over three times its relaxation energy, where one vibration gives far too little, and other routes usually take over.", "direct_multiphonon_cross_section_at_300_K_cm²": {"HSE06": "under 1e-24", "DD-r²SCAN": "under 1e-24", "HISS": "under 1e-24", "r²SCAN": "under 1e-24"}, "in_HSE06": {"coupling_eV_per_u½Å": 0.0075, "coupling_taken_at": "Mo_C(-1)", "Sommerfeld_factor_at_300_K": 1.0}}, "hole_capture": {"reaction": "Mo_C(-1) + h⁺ → Mo_C(0)", "centre": "attractive", "energy_released_eV": {"HSE06": 4.04, "DD-r²SCAN": 4.27, "HISS": 4.55, "r²SCAN": 3.54}, "barrier_on_the_curves_eV": {"HSE06": "over 2.5", "DD-r²SCAN": "over 2.5", "HISS": "over 2.5", "r²SCAN": "over 2.5"}, "Marcus's_barrier_eV": {"HSE06": "over 2.5", "DD-r²SCAN": "over 2.5", "HISS": "over 2.5", "r²SCAN": "over 2.5"}, "emitted_light_eV": {"HSE06": 4.01, "DD-r²SCAN": 4.24, "HISS": 4.52, "r²SCAN": 3.51}, "its_width_at_0_K_eV": {"HSE06": 0.11, "DD-r²SCAN": 0.12, "HISS": 0.11, "r²SCAN": 0.12}, "absorbed_light_that_frees_the_carrier_eV": {"HSE06": 4.06, "DD-r²SCAN": 4.3, "HISS": 4.57, "r²SCAN": 3.57}, "doubts_on_the_cross_section": "In HSE06 the capture releases over three times its relaxation energy, where one vibration gives far too little, and other routes usually take over. The coupling along the line is very weak, as it is where symmetry forbids it, so other vibrations, or a band just past the edge, may carry the capture. An attractive centre often captures much faster through its hydrogen-like states.", "direct_multiphonon_cross_section_at_300_K_cm²": {"HSE06": "under 1e-24", "DD-r²SCAN": "under 1e-24", "HISS": "under 1e-24", "r²SCAN": "under 1e-24"}, "in_HSE06": {"coupling_eV_per_u½Å": 0.0001, "coupling_taken_at": "Mo_C(-1)", "Sommerfeld_factor_at_300_K": 16.0}}, "agreement_between_methods": {"the_level_lies": {"in the gap's upper half": "HSE06, DD-r²SCAN, HISS and r²SCAN"}, "the_lower_barrier_on_the_curves_is": {"neither, within 0.05 eV or both too high": "HSE06, DD-r²SCAN, HISS and r²SCAN"}, "the_electron's_capture_is": {"inverted": "HSE06, DD-r²SCAN, HISS and r²SCAN"}, "the_hole's_capture_is": {"inverted": "HSE06, DD-r²SCAN, HISS and r²SCAN"}, "range_of_λ_among_the_hybrids_as_percent_of_its_mean": 5}, "atoms_in_HSE06": {"orbital_that_takes_the_carrier": "By Löwdin's projections at x = 0.5 and one k-point, which can make like atoms differ, it has 80% on Mo1 (mostly d), and 1% on the half of the atoms that is furthest from the defect.", "bonds_and_near_distances_that_change_most_Å_from_0_to_-1": ["C7–Mo1 2.588 → 2.576", "C10–Mo1 2.588 → 2.576", "C5–Mo1 2.588 → 2.576", "C6–Mo1 2.588 → 2.576", "C9–Mo1 2.588 → 2.592", "C8–Mo1 2.588 → 2.592"], "columns": "atom | place at x = 0, in Å from the defect's middle | move to x = 1, in Å | moments at x = 0 and 1, in μB", "nearest_atoms": ["Mo1 | 0.00 0.00 0.00 | 0.00 0.00 0.00 | 1.42 0.69", "C1 | 1.07 -1.07 -1.07 | 0.00 0.00 0.00 | 0.04 0.02", "C2 | -1.07 -1.07 1.07 | 0.00 0.00 0.00 | 0.04 0.02", "C3 | -1.07 1.07 -1.07 | 0.00 0.00 0.00 | 0.04 0.02", "C4 | 1.07 1.07 1.07 | 0.00 0.00 0.00 | 0.04 0.02", "C5 | 1.83 1.83 0.02 | -0.01 -0.01 0.00 | 0.02 0.02", "C6 | 1.83 -1.83 -0.02 | -0.01 0.01 0.00 | 0.02 0.02", "C7 | -1.83 1.83 -0.02 | 0.01 -0.01 0.00 | 0.02 0.02", "C8 | -0.02 -1.83 1.83 | -0.01 0.00 0.01 | 0.02 0.01", "C9 | 0.02 -1.83 -1.83 | 0.01 0.00 -0.01 | 0.02 0.01", "C10 | -1.83 -1.83 0.02 | 0.01 0.01 0.00 | 0.02 0.02"]}, "curves_in_HSE06": {"columns": "x | Q in u½Å | the cell's energy in eV above its own minimum, of Mo_C(0) | of Mo_C(-1). Brackets mark a point that the curve leaves out, as one charge's electrons are changing their state there or before it, and a dash one that wasn't obtained.", "points": ["-9.81 | -1.80 | 2.597 | –", "-7.17 | -1.31 | 1.398 | –", "-4.68 | -0.86 | 0.598 | –", "-2.25 | -0.41 | 0.139 | (0.183)", "0.00 | 0.00 | 0.000 | 0.028", "0.50 | 0.09 | 0.007 | 0.007", "1.00 | 0.18 | 0.028 | 0.000", "3.25 | 0.60 | 0.293 | 0.141", "5.65 | 1.04 | 0.887 | 0.601", "8.09 | 1.48 | 1.822 | 1.401", "10.64 | 1.95 | 3.165 | 2.601"]}, "host_crystal": {"primitive_cell_Å": ["0.0000 1.7799 -1.7799", "-1.7799 -1.7799 0.0000", "0.0000 1.7799 1.7799"], "supercell_matrix": [[-3, 0, 3], [-3, 0, -3], [-3, -6, -3]], "nearest_image_Å": 10.7, "means_over_directions_in_r²SCAN": {"optical_permittivity": 5.78, "static_permittivity": 5.78}, "masses_of_one_band_and_valley_in_HSE06": {"electron": {"density_of_states": 0.48, "harmonic_mean": 0.37}, "hole": {"density_of_states": 0.61, "harmonic_mean": 0.33}}}, "run_times": ["HSE06 relaxation and search for lower electronic states in our DFT code, 3 runs (216 atoms): 24 to 48 s each on one H100.", "HSE06 in our DFT code: both charges' relaxations, the points of both curves, and the searches for lower electronic states (216 atoms): 208 s on one H100.", "HSE06 relaxation of the perfect supercell, and band edges in the primitive cell, in our DFT code (216 atoms): 9 s on one H200.", "HSE06 electron–phonon couplings with the band edges in our DFT code (216 atoms): 103 s on one H100.", "DD-r²SCAN in our DFT code: both charges' relaxations, the points of both curves, and the searches for lower electronic states (216 atoms): 298 s on one H100.", "DD-r²SCAN relaxation of the perfect supercell, and band edges in the primitive cell, in our DFT code (216 atoms): 23 s on one H200.", "HISS in our DFT code: both charges' relaxations, the points of both curves, and the searches for lower electronic states (216 atoms): 245 s on one H100.", "HISS relaxation of the perfect supercell, and band edges in the primitive cell, in our DFT code (216 atoms): 27 s on one H200.", "r²SCAN in our DFT code: both charges' relaxations, the points of both curves, and the searches for lower electronic states (216 atoms): 1,813 s on 32 vCPUs (AMD EPYC 9755).", "r²SCAN relaxation of the perfect supercell, and band edges in the primitive cell, in our DFT code (216 atoms): 22 s on 32 vCPUs (AMD EPYC)."]}